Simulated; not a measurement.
{"formula": "MgAl2Se4", "space_group": "R-3m", "property": "point defect", "of": {"defect": "Se vacancy", "site": ["Se", "6c", 0, 0, 0.2962]}, "method": {"name": "DD-RSH-CAM supercell at one k-point, with the atoms held where r²SCAN+rVV10 left them after a search in PBEsol, and corrected for its size", "program": "VASP 6.6.1, with our DFT code for the band gap and the permittivities, and pydefect 0.10.1 for the correction", "known_error": "Seven anion vacancies' levels were 0.2 eV from measured ones on average."}, "notes": ["Only the nearest neighbours are listed, so longer bonds may be left out.", "The remaining notes are on the crystal's structure and ground state.", "The gap in r²SCAN+rVV10 is typically 20 to 30% too narrow, by our tests."], "caution": "Some of these results are doubtful; see the notes after them.", "structure": {"cell": {"a": 3.875, "c": 38.693}, "sites": [["Mg", "3a", 0, 0, 0], ["Al", "6c", 0, 0, 0.2372], ["Se", "6c", 0, 0, 0.1234], ["Se", "6c", 0, 0, 0.2962]], "relaxed_in": "r²SCAN+rVV10", "starting_structure": "a calculated one from the Materials Project"}, "values": {"host_band_gap_eV": 2.69, "stable_charges": [2, 1, 0], "further_charges_may_be_stable": true, "transition_levels": [{"charges": "+2/+1", "above_valence_band_eV": 1.15, "below_conduction_band_eV": 1.54}, {"charges": "+1/0", "above_valence_band_eV": 1.19, "below_conduction_band_eV": 1.5}]}, "ground_state": {"method": "r²SCAN+rVV10", "program": "our DFT code", "energy_above_hull_meV_per_atom": 23, "magnetic_order": "none"}, "notes_on_the_results": {"notes": ["Charges from +2 to 0 were calculated, in a supercell of 49 atoms whose images lie 10.3 Å apart. There, at one mean-value k-point, away from Γ, VASP relaxed nine defect structures with PBEsol, and then, with r²SCAN+rVV10, the best at each charge that the defect held. A relaxation stops, often at its first step in the second functional, once it is predicted to gain under 4 meV more in the first or 8 meV in the second, and that gain is counted. One that runs out of steps may have up to 50 meV left. The size correction (after Kumagai and Oba) uses a static permittivity of 6.4 to 9.0 by axis. Of two sites it is on the one that is lowest at a charge of +2, by 2.47 eV in PBEsol. Its other charges were started only there, and on another site its levels may differ.", "VASP then ran DD-RSH-CAM on three of the defect's structures and on the perfect cell, with the atoms held. Those are the states that were stable in r²SCAN or might become so, and the hybrid hasn't tested any other charge. The valence-band top is the perfect cell's highest level, moved by r²SCAN's step from its k-point to the true top, and the gap of 2.7 eV is DD-RSH-CAM's by our DFT code. DD-RSH-CAM's share of exact exchange falls from 100% at short range to 19% at long range, which is the inverse of the crystal's electronic permittivity, and is half way between at 0.4 Å.", "As the Fermi level rises through the gap, the defect's charge goes from +2 to +1, then 0. (+2/+1) lies 1.15 eV above the valence-band top and 1.54 eV below the conduction-band bottom. (+1/0) lies 1.19 eV above the valence-band top and 1.50 eV below the conduction-band bottom. No negative state was found to be stable in the gap.", "Counting from the valence-band top, the study from r²SCAN+rVV10's energies, in HSE06's gap of 2.1 eV, has (+2/+1) at 0.67 eV; (+1/0) at 0.85 eV. That puts (+2/+1) 1.41 eV and (+1/0) 1.23 eV below HSE06's conduction-band bottom.", "At a charge of +2, one Al atom nearby moves 1.6 Å away from the site, and then has 4 Se at 2.39 to 2.72 Å. At a charge of +1, with one unpaired electron and 51% of the atoms' spin on one Al, its nearest Al (at first 2.29 Å away) moves about 0.15 Å inwards, and its 3 nearest Mg (at first 2.66 Å away) move about 0.25 Å outwards. At a charge of 0, its nearest Al (at first 2.29 Å away) moves about 0.8 Å inwards, and its 3 nearest Mg (at first 2.66 Å away) move about 0.1 Å outwards.", "No run was made at a negative charge, since the search stops where PBEsol shows no level of the defect's own for more electrons, so such a state isn't ruled out.", "The charge +1 is stable by only 0.02 eV, which is within this method's error, so it may not be stable at all.", "The remaining notes are on the crystal's structure and ground state.", "The crystal lies 23 meV per atom above another structure of this formula, one built by analogy with a form of ZnAl₂Se₄, in space group I-4."]}, "run_times": {"this_property": ["Our DFT code, r²SCAN DFPT permittivity and Born charges with their ground state (7 atoms, 98 k-points, 392-point k-mesh for the density and further k-points of its own for the field's response): 73 s on 4 vCPUs (AMD EPYC).", "Our DFT code, RPA@r²SCAN dielectric matrix at one q-point with its ground state (7 atoms, 4 k-points, 700 empty bands, 150 eV screening cutoff): 11 s on 16 vCPUs (AMD EPYC).", "Our DFT code, DD-RSH-CAM single point (7 atoms, 64 k-points): 18 s on 16 vCPUs (AMD EPYC).", "Our DFT code, DD-RSH-CAM's screened stand-in single point with band energies (7 atoms, 64 k-points, bands at 2 k-points): 37 s on 16 vCPUs (AMD EPYC).", "Our DFT code, r²SCAN single point, 2 runs (7 atoms): 10 s (256 k-points) and 11 s (64 k-points) on 4 vCPUs.", "Our DFT code, r²SCAN single point with band energies, 3 runs (7 atoms): from 6 s (128 k-points, bands at 4 k-points) to 9 s (64 k-points, bands at 59 k-points) on 4 vCPUs, summing to 23 s.", "Our DFT code, HSE06 single point with band energies (7 atoms, 64 k-points, bands at 2 k-points): 21 s on 16 vCPUs (AMD EPYC).", "Our DFT code, r²SCAN DFPT Γ-point phonons, permittivity and Born charges with their ground state (7 atoms, 98 k-points, 392-point k-mesh for the density and further k-points of its own for the field's response): 3.4 min on 4 vCPUs (Intel Xeon Platinum 8259CL).", "pydefect, finite-size charge corrections, 9 runs: 2 to 3 s each on 4 vCPUs (Intel Xeon), summing to 20 s.", "Its runs, timed or not, include those on the perfect crystal, and the semilocal search for the defect's structures."]}}